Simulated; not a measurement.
{"formula": "CaMgNi2Ge2", "space_group": "P-3m1", "property": "relaxed structure and formation energy", "method": {"name": "r²SCAN", "program": "dft", "known_error": "On alloys and other crystals with few anions or none in our tests, it missed measured formation enthalpies by 0.05 eV per atom and volumes by 1.5% on average. Its competing phases and elements may have used one too. Put on one zero, their energies agreed within 0.13 meV per atom in nine of ten, but about one magnetic run in fifty ended in another state."}, "notes": ["A learned potential took the relaxation's first steps, and DFT finished it. No distortion of lower symmetry was looked for, except any that an order of spins or orbitals brings, so the crystal may be unstable against one.", "The hull is built from a list of measured and predicted phases of these elements, in the same method. Most of those were relaxed by a learned potential and then loosely by DFT, which in a few left the potential's cell as it was.", "In our tests the cohesive energies of 22 transition metals missed by 0.4 eV per atom on average, and a compound carries its elements' errors in proportion.", "The states at the Fermi level are averaged over about 0.1 eV.", "Our list of phases has no other structure of this formula, so none was compared."], "values": {"formation_energy_eV_per_atom": -0.499, "energy_above_hull_meV_per_atom": 19, "cohesive_energy_eV_per_atom": 3.98, "band_gap_eV": 0.0, "states_at_fermi_level_per_eV_per_atom": 0.45, "unenhanced_sommerfeld_coefficient_mJ_per_K2_per_mol_of_atoms": 1.06, "density_g_per_cm3": 5.32, "volume_Å3_per_atom": 17.0, "magnetic_order": "none", "dimensions_of_bonding": 3, "is_polar": false, "nearest_neighbours_Å": {"Ni–Ge": 2.43, "Mg–Ni": 2.6, "Ca–Ge": 3.11}, "neighbours": {"Ca": "6 Ge at 3.11 Å, 6 Ni at 3.40 Å and 2 Mg at 3.44 Å", "Mg": "6 Ni at 2.60 Å, 6 Ge at 2.80 Å and 2 Ca at 3.44 Å", "Ni": "4 Ge (3 at 2.43 and 1 at 2.48 Å), 3 Mg at 2.60 Å, 3 Ni at 3.15 Å and 3 Ca at 3.40 Å", "Ge": "4 Ni (3 at 2.43 and 1 at 2.48 Å), 3 Mg at 2.80 Å and 3 Ca at 3.11 Å"}, "shortest_distances_of_other_pairs_Å": {"Ge–Ge": 3.76}, "lowest_mixture_of_other_formulas": [{"formula": "CaNi2Ge2", "space_group": "I4/mmm", "share_of_atoms": 0.556, "formation_energy_eV_per_atom": -0.557, "structure_is_from": "the Materials Project"}, {"formula": "Mg2Ni3Ge", "space_group": "R-3m", "share_of_atoms": 0.222, "formation_energy_eV_per_atom": -0.355, "structure_is_by_analogy": true}, {"formula": "CaMgGe", "space_group": "Pnma", "share_of_atoms": 0.167, "formation_energy_eV_per_atom": -0.661, "structure_is_from": "the Materials Project"}, {"formula": "Mg2Ge", "space_group": "Fm-3m", "share_of_atoms": 0.056, "formation_energy_eV_per_atom": -0.351, "structure_is_from": "the Materials Project"}], "energy_above_that_mixture_meV_per_atom": 19}, "structure": {"cell": {"a": 4.136, "c": 6.885}, "sites": [["Ca", "1a", 0, 0, 0], ["Mg", "1b", 0, 0, 0.5], ["Ni", "2d", "1/3", "2/3", 0.3511], ["Ge", "2d", "1/3", "2/3", 0.7111]], "relaxed_in": "r²SCAN", "before_relaxation": {"source": "a calculated one from the Alexandria database", "space_group": "P-3m1", "cell": {"a": 4.184, "c": 6.877}, "sites": [["Ca", "1a", 0, 0, 0], ["Mg", "1b", 0, 0, 0.5], ["Ni", "2d", "1/3", "2/3", 0.3435], ["Ge", "2d", "1/3", "2/3", 0.7127]]}}, "notes_on_the_results": {"notes": ["The formation energy is relative to fcc Ca, hcp Mg, ferromagnetic fcc Ni and diamond Ge.", "No lower state came from starting with parallel or opposed spins."]}, "run_times": {"relaxation_and_ground_state": ["The learned potential PET-OMat, first guess at the structure, which DFT may not use (6 atoms): 8 s on 4 vCPUs (Intel Xeon).", "r²SCAN single point, 11 runs: from 6 s (6 atoms, 375 k-points, light settings) to 18 s (12 atoms, 225 k-points, spin-polarised, light settings) on 4 vCPUs (AMD EPYC), summing to 2.1 min.", "r²SCAN single point, 2 runs (12 atoms, 250 k-points, spin-polarised, light settings): 10 to 11 s each on 16 vCPUs (AMD EPYC).", "r²SCAN relaxation (6 atoms, 450 k-points, 5 steps): 17 s on 4 vCPUs (AMD EPYC).", "r²SCAN relaxation (6 atoms, 1,029 k-points, 5 steps): 12 s on 16 vCPUs (AMD EPYC).", "r²SCAN single point with band energies (6 atoms, 450 k-points, bands at 258 k-points): 21 s on 4 vCPUs (AMD EPYC).", "Together these used 20 vCPU-minutes."]}}